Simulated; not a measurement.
{"formula": "In(NO3)3", "space_group": "Cc", "property": "band gap under pressure", "method": {"name": "r²SCAN, from cells of slightly less and more volume with the shape and atoms relaxed, at 0 K", "program": "dft", "known_error": "In our tests of r²SCAN on nine mostly stiff crystals without moments, the gap's dE/d ln V was on average 1.0 eV from the measured one and its dE/dP 7 meV per GPa, though a soft crystal's error per GPa can be many times that."}, "notes": ["The remaining notes are on the crystal's structure and ground state.", "The gap in r²SCAN is typically 20 to 30% too narrow, by our tests."], "caution": "The crystal's structure or ground state is in some doubt; see the notes after the results.", "values": {"gap_slope_with_pressure_meV_per_GPa": -91.6, "gap_slope_with_log_volume_eV": 1.04, "least_direct_gap_slope_with_log_volume_eV": 1.01, "hydrostatic_bulk_modulus_GPa": 11.4}, "structure": {"cell": {"a": 13.713, "b": 7.641, "c": 8.842, "beta": 122.23}, "sites": [["In", "4a", 0, 0.2292, 0], ["N", "4a", 0.0294, 0.4918, 0.7616], ["N", "4a", 0.2309, 0.162, 0.1845], ["N", "4a", 0.4321, 0.4388, 0.6996], ["O", "4a", 0.0424, 0.3321, 0.8116], ["O", "4a", 0.0559, 0.3864, 0.3635], ["O", "4a", 0.1615, 0.0593, 0.0649], ["O", "4a", 0.1908, 0.2958, 0.2156], ["O", "4a", 0.3361, 0.1312, 0.2678], ["O", "4a", 0.3648, 0.3312, 0.5858], ["O", "4a", 0.4074, 0.5103, 0.8023], ["O", "4a", 0.4879, 0.0118, 0.5952], ["O", "4a", 0.5246, 0.4723, 0.7075]], "relaxed_in": "r²SCAN", "starting_structure": "a calculated one from the Alexandria database"}, "ground_state": {"method": "r²SCAN", "program": "dft", "energy_above_hull_meV_per_atom": 0, "band_gap_eV": 3.82, "magnetic_order": "none"}, "notes_on_the_results": {"notes": ["With 2% less and more volume (steps of 0.02 in ln V), and the shape and atoms relaxed, the pressure changes by +0.23 and −0.22 GPa, which is a bulk modulus of 11.4 GPa. Each 1% of volume changes a by 0.49%, b by 0.46% and c by 0.08%, and the angles too.", "The r²SCAN gap changes by −22 meV when squeezed and by +20 meV when stretched, so dE/d ln V is 1.04 eV and dE/dP is −91.6 meV per GPa.", "The least direct gap changes by −21 meV when squeezed and by +20 meV when stretched, so its dE/d ln V is 1.01 eV and its dE/dP is −88.7 meV per GPa.", "The remaining notes are on the crystal's structure and ground state.", "The crystal's relaxation moved far from the starting structure."]}, "run_times": {"this_property": ["r²SCAN relaxation in a fixed cell, 7 runs (26 atoms, 120 k-points): from 33 s (4 steps) to 84 s (8 steps) on 16 vCPUs (AMD EPYC), summing to 6.4 min.", "r²SCAN single point with band energies, 3 runs (26 atoms, 3×3×3 k-mesh): from 13 s (bands at 33 k-points) to 14 s (bands at 32 k-points) on 16 vCPUs (AMD EPYC), summing to 40 s.", "Together these used 1.9 vCPU-hours."]}}